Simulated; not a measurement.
{"formula": "Fe3Al2Si3", "space_group": "P-1", "property": "point defect", "of": {"defect": "Sb on Si's site", "site": ["Si", "2i", 0.4582, 0.587, 0.6521]}, "method": {"name": "r²SCAN supercell at one k-point, searched from several starting structures in PBEsol, corrected for its size, and set against HSE06's band edges", "program": "VASP 6.6.1, with our DFT code for the band edges and the permittivity, and pydefect 0.10.1 for the correction", "known_error": "Twenty donors' levels were 0.15 eV from measured ones on average, but the seven deeper than 0.1 eV were 0.4 off and the worst 1.4; formation energies were 0.5 eV off for Schottky and Frenkel pairs, nearly all in halides, and a like calculation of neutral oxygen vacancies was 0.8 eV off."}, "notes": ["Charges from +3 to −1 were calculated, in a supercell of 80 atoms whose images lie 9.9 Å apart. There, at one mean-value k-point, away from Γ, VASP relaxed 15 defect structures with PBEsol, and then, with r²SCAN, the best at each charge that the defect held. A relaxation stops, often at its first step in the second functional, once it is predicted to gain under 4 meV more in the first or 8 meV in the second, and that gain is counted. One that runs out of steps may have up to 50 meV left. The size correction (after Kumagai and Oba) uses a static permittivity of 37 to 49 by axis, from our DFT code's perturbation theory with r²SCAN. That functional gives this crystal a direct gap of only 0.43 eV, so the permittivity is a rough one, from a coarse k-mesh that avoids the points of high symmetry. Of three sites it is on the one that is lowest at a charge of +1, by 0.67 and 0.87 eV in PBEsol. Its other charges were started only there, and on another site its levels may differ.", "Only the nearest neighbours are listed, so longer bonds may be left out. HSE06 may make the gap of a non-magnetic compound of Fe far too wide, as it does pyrite's by over 1 eV, so levels may lie nearer one edge or both than is given. The edges' error also passes into the formation energies of charged states, and of those with a shallow or localised carrier.", "The remaining notes are on the crystal's structure and ground state.", "In an intermetallic compound, boride, carbide or silicide of a transition metal, the gap in r²SCAN can be too wide as well as too narrow."], "caution": "Some of these results are doubtful; see the notes after them.", "values": {"host_band_gap_eV": 1.0, "stable_charges": [1, 0], "transition_levels": [{"charges": "+1/0", "above_valence_band_eV": 0.42, "below_conduction_band_eV": 0.58}], "formation_energy_with_fermi_level_at_valence_band_top_eV": {"+1": 1.51, "0": 1.93}, "formation_energy_with_fermi_level_in_mid_gap_eV": 1.93, "growth_for_these_energies": {"favours_the_defect": "most", "chemical_potentials_from_elements_at_0_K_eV": {"Sb": -0.31, "Si": -0.34}, "in_equilibrium_with": ["solid FeAl₂ (structure by analogy)", "solid Fe₆AlSi₅ (structure by analogy)", "solid AlSb from the Materials Project"]}, "unpaired_electrons": {"+1": 0, "0": 1}, "capture_of_a_carrier": {"charge_before": 1, "captures": "electron", "zero_phonon_line_eV": 0.58, "relaxation_energy_eV": 0.1, "mean_phonon_energy_meV": null, "huang_rhys_factor": null, "classical_barrier_to_nonradiative_capture_eV": null, "emission_peak_if_radiative_eV": 0.48, "emission_width_at_300_K_eV": 0.17}}, "structure": {"cell": {"a": 4.561, "b": 6.27, "c": 7.392, "alpha": 101.84, "beta": 106.79, "gamma": 100.59}, "sites": [["Fe", "2i", 0.0392, 0.2913, 0.4143], ["Fe", "2i", 0.1345, 0.3181, 0.0569], ["Fe", "2i", 0.3645, 0.028, 0.2328], ["Al", "2i", 0.0505, 0.6443, 0.272], ["Al", "2i", 0.4135, 0.6749, 0.0511], ["Si", "2i", 0.1802, 0.9771, 0.8876], ["Si", "2i", 0.2752, 0.0411, 0.5322], ["Si", "2i", 0.4582, 0.587, 0.6521]], "relaxed_in": "r²SCAN", "starting_structure": "a measured one from the Crystallography Open Database"}, "ground_state": {"method": "r²SCAN", "program": "our DFT code", "energy_above_hull_meV_per_atom": 0, "magnetic_order": "none"}, "notes_on_the_results": {"notes": ["Aligned by the mean electrostatic potential, HSE06's valence-band top lies 0.25 eV below r²SCAN's, and its conduction-band bottom 0.35 eV above r²SCAN's, whose gap is 0.40 eV with the supercell's settings. Unless it is said below, a deep level stays put while those edges move, so its depth changes by that edge's shift.", "At a charge of +1, it has 5 Fe at 2.38 to 2.59 Å, 1 Si at 2.62 Å and 1 Al at 2.84 Å, where Si had 5 Fe at 2.28 to 2.50 Å, 1 Si at 2.46 Å and 1 Al at 2.77 Å. At a charge of 0, with one unpaired electron and 55% of the atoms' spin on four Fe, it has 5 Fe at 2.39 to 2.60 Å, 1 Si at 2.65 Å and 1 Al at 2.85 Å, where Si had 5 Fe at 2.28 to 2.50 Å, 1 Si at 2.46 Å and 1 Al at 2.77 Å.", "At a charge of +1 the defect can capture an electron from the conduction-band bottom, which frees 0.58 eV. The atoms then move, by 0.8 amu^½ Å in mass-weighted distance, and give 0.10 eV to phonons, so the emission peaks at 0.48 eV. Of that relaxation, 0.03 eV is the correction for the cell's size, mostly for the ions' polarisation beyond it. The motion and its forces are only those within the cell. They relax too little within the cell for the phonons' energy to be told from noise, but by a classical estimate the band is 0.17 eV wide at half its height at 300 K. As it came, that energy is 38 meV, for a Huang–Rhys factor of 2.6, which is only for information. The two states' parabolas cross 0.57 eV up, which is the classical barrier to capture without light. Any error in HSE06's gap passes into these energies. With so little relaxation the barrier can't be told from noise either. In our tests in GaN, this method's emission peaks were 0.15 to 0.9 eV too low."]}, "run_times": {"this_property": ["Our DFT code, r²SCAN single point (16 atoms, 60 k-points): 6 s on 4 vCPUs (AMD EPYC).", "Our DFT code, HSE06 single point with band energies (16 atoms, 96 k-points, bands at 4 k-points): 4.7 min on 16 vCPUs (Intel Xeon).", "Our DFT code, r²SCAN single point with band energies (16 atoms, 112 k-points, bands at 4 k-points): 5 s on 16 vCPUs (AMD EPYC).", "Our DFT code, r²SCAN DFPT permittivity and Born charges with their ground state (16 atoms, 45 k-points): 81 s on 16 vCPUs (AMD EPYC).", "Our DFT code, r²SCAN DFPT Γ-point phonons with their ground state (16 atoms, 45 k-points): 42 s on 16 vCPUs (Intel Xeon).", "pydefect, finite-size charge corrections, 15 runs: 1 to 3 s each on 4 vCPUs (AMD EPYC), summing to 28 s.", "Its runs, timed or not, include those on the perfect crystal, and any on an element, but not those behind its hull of competing phases."]}}